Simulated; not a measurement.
{"formula": "AgBiCr4O14", "space_group": "I4", "property": "band gap", "method": {"name": "HSE06, without phonons or spin–orbit coupling, but for the values that name the coupling", "program": "dft", "known_error": "We have no test on chromates, and in our tests on 35 oxides of other early transition metals with wide gaps, HSE06 lay 1.0 eV above the measured edge of absorption on average."}, "notes": ["The chromate ion also absorbs light below this gap, by an excitation within the ion, so the gap is no edge of absorption.", "The change that spin–orbit coupling makes to the gap is from HSE06 made self-consistent with it.", "Coordinates of k are in the reciprocal axes of the conventional cell."], "structure": {"cell": {"a": 8.537, "c": 8.056}, "sites": [["Ag", "2a", 0, 0, -0.0075], ["Bi", "2a", 0, 0, 0.4107], ["Cr", "8c", 0.1205, 0.3379, 0.7104], ["O", "4b", 0, 0.5, 0.1861], ["O", "8c", 0.0724, 0.246, 0.8743], ["O", "8c", 0.0991, 0.2256, 0.5491], ["O", "8c", 0.1031, 0.8015, 0.2227]], "relaxed_in": "r²SCAN", "starting_structure": "a measured one from the Crystallography Open Database"}, "values": {"band_gap_eV": 3.18, "gap_type": "indirect", "valence_top_at": "zone-boundary point k = (0.5, 0.5, 0.5)", "conduction_bottom_at": "zone-boundary point k = (1, 0, 0)", "least_direct_gap_eV": 3.21, "least_direct_gap_at": "zone-boundary point k = (1, 0, 0)", "band_gap_with_spin_orbit_eV": 3.0, "gap_type_with_spin_orbit": "indirect, but nearly direct", "least_direct_gap_with_spin_orbit_eV": 3.03}, "ground_state": {"method": "r²SCAN", "program": "dft", "energy_above_hull_meV_per_atom": 0, "band_gap_eV": 2.04, "band_gap_with_spin_orbit_eV": 1.9, "magnetic_order": "none"}, "run_times": {"this_property": ["HSE06 single point with band energies, 2 runs (20 atoms): 26 s (16 k-points, bands at 3 k-points) and 37 s (32 k-points, bands at 2 k-points) on 16 vCPUs (AMD EPYC).", "HSE06+SOC single point with band energies (20 atoms, 16 k-points, bands at 3 k-points): 2.8 min on 32 vCPUs (AMD EPYC).", "Together these used 1.7 vCPU-hours."]}}